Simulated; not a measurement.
{"film": "amorphous In–Si oxide (In:Si = 14:1)", "defect": "an oxygen vacancy", "series": "Oxygen vacancies in amorphous In–Si oxide (In:Si = 14:1), from site to site", "method": "Plane-wave PAW DFT in our DFT code, at the one k-point (¼, ¼, ¼) and at the film's own fixed lattice. r²SCAN found the structures, with the middle of a smooth cutoff at 330 eV in the searches and then at 540 eV. HSE06, DD-PBE0 and HISS are single points at those structures, at 510 eV. DD-PBE0 has 1/ε∞ = 0.252 of exact exchange, by the film's calculated ε∞, and HISS is a double range-separated hybrid. An even number of electrons was relaxed without spin, and then tested for a lower magnetic state in r²SCAN, but in the hybrids only at saddles with a narrow gap. \"HSE06, relaxed\" is no single point, but has each structure converged again in HSE06. At each charge DFT relaxed starting structures about the site, and for a full shell that stayed there a learned potential proposed more. The lowest form at the site was taken, which needn't be the lowest in the cell. Where hops were searched, it then settled, step by step, into any lower minimum that it reaches with its electrons kept, either over less than 0.2 eV or, if that minimum is no hop away, by a way no higher than its lowest hop. Values are for the settled form unless they say otherwise. A vacancy lies at that O site of the perfect film which is left over when all O are matched to those by the least movement, so it can move while trapped electrons stay on some of the same metals. An ionised one often settles at another site, and its main level then includes that move. Annealing, which wasn't done, would let an ionised one find lower sites and the glass close up further about it, and so raise its levels. Where no other start held two electrons, some moved metals or an O by 1 to 3 Å to make room for them, and how fast such a form arises is unknown. A formation energy has the Fermi level at the conduction edge, counts O from ½O₂ and H from ½H₂ at rest, and has Kumagai and Oba's correction for a charge's images. A level (q/q′) is the Fermi level at which those charges tie. Levels are counted from the same method's conduction edge in the perfect cell, with its atoms at rest, so a negative one is in the gap and a positive one in the band. That edge is at Γ, from a 2×2×2 mesh. Electrons that spread over more than a quarter of the atoms are the band's, and give no value. Atoms' shares and charges, lengths and harmonic wavenumbers are r²SCAN's. A free energy adds the ideal gas and three modes for each atom that comes or goes, and no other change in the film's vibrations or edges. To see whether the glass itself had relaxed, each full shell's form was undone, with any missing O put back in the best of up to 25 holes. A form one hop away wasn't, and may include such a gain. It's the end of one of the lowest few hops, and others may end lower. A metal counts as bonded to O and to H within 2.65 and 2.45 Å for In and 2.15 and 1.95 Å for Si. A bond to O is broken or made if it passes that by 0.15 Å on both sides. Coordinates are in Å from the O, the vacant site, the H or the middle of two H.", "film's_making": "The film is modelled by 6 cubic and periodic cells of 152 atoms, with no surface and no hydrogen of their own. They're fully oxidised (In at +3, Si at +4), so no cation dopes them, and they have no carriers. A learned potential cooled each from a melt, at 30 K/ps from 1,900 to 700 K, at no pressure. Its cations began mixed at random, and cells so small can't show whether they would separate. 1 more of this film's cells was dropped for beginning to crystallise. r²SCAN relaxed the cells to zero pressure, though a cube keeps a shear stress, mostly of 1 to 2 GPa, and aged them: it put a vacancy (neutral, and +2) or a proton at each O, or a hydride beside each metal atom, relaxed, undid that and relaxed again, and kept forms that were over 0.04 eV lower with no O–O or metal–metal bond. A wider search can still find lower ones. A sputtered or ALD film isn't made so, and its structure may differ.", "known_errors": "A random sample of defects was repeated, across some tens of amorphous oxides of In or Sn with various other cations. At the same structures, 34 r²SCAN levels differed in VASP by 0.03 eV, and 70 formation energies by 0.05 (root mean squares; 2 and 4% of the gap). From each method's conduction edge, 136 levels lay on average 0.53 eV higher in r²SCAN than in the RPA with G₀W₀'s edge, and 0.38 higher in HSE06 (20 and 14% of G₀W₀'s gap). DD-PBE0's and HISS's differed from the RPA's by 2 and 4% of it (root mean squares), though their gaps are 19 and 23% wider. None of those was a one-electron level, or that of a hydroxyl's own search. The following tests are of the same methods in amorphous In–Ga–Zn oxides, and not in this film. At 34 sites r²SCAN's search was repeated with twice the effort and another seed. Of their 60 forms, 49 kept their energy within 0.05 eV. Seven came out lower, by up to 0.4 eV (about 30% of r²SCAN's gap), and four higher, by up to 0.75. Forms in five compositions were relaxed again in cells eight times as large, in r²SCAN at the lower cutoff and with no new search. Some bare vacancies then gave their electrons to the band, and fell by 0.4 to 1.5 eV (30% of r²SCAN's gap or more), so the small cell can hold forms that a film wouldn't. They were all three neutral ones whose filled level lay within 0.3 eV of the conduction edge, three of 13 from there to 0.7, and seven of nine at +1 within 0.6, but none of 13 deeper forms. With electrons kept at the defect, 39 levels moved by 0.05 eV (root mean square; 4% of that gap), and 81 formation energies by 0.06, but 20 others, in which more than five atoms move over 0.5 Å, by 0.18 (15%). Where the ionised vacancy barely stays at its site, how far it settles depends on the search. ", "lab_check": "Nothing that this method gives for defects in this film has been checked against measurements. Against six measured amorphous oxides with Sn or Mg, HSE06's gaps were on average 31% too narrow, and HISS's and DD-PBE0's 12 and 15% off (root mean squares). What follows is of the same method in oxides of In, Ga and Zn alone. We found no measured thermodynamic level or formation energy of this defect in an amorphous film, so those and their trends with composition are unchecked. In crystalline ZnO, each method makes the vacancy deep, with no stable +1 charge, as is observed. Its filled level's depth there was 32% (1.0 eV) less than its absorption peak's energy in HSE06, which misses our bar of 0.8 eV, and 9 to 11% less in DD-PBE0 and HISS. With no bar set, 53 neutral vacancies' filled levels in amorphous InGaZnO₄ were compared with the mean optical depths of states in two sorts of transistor, which were put down to vacancies only by comparison with DFT. On average HSE06's were 17 and 31% too shallow, DD-PBE0's 36 and 13% too deep, and HISS's within 15%. HSE06's gap of amorphous InGaZnO₄ is 21% under measured ones, and DD-PBE0's and HISS's are 8 to 9% over.", "cell": {"atoms": "In56 Si4 O92", "side_Å": 12.58, "film's_density_g/cm³": 6.66}, "site": "cell 6, site 94 (In4), an O that was chosen at random, apart from its cell's others", "that_O_in_the_perfect_film": {"its_metals_(and_how_many_O_each_has)": "In at 2.07 Å (5 O), In at 2.08 Å (5 O), In at 2.11 Å (6 O), In at 2.45 Å (6 O)", "Bader_charge_e": -1.28, "electron's_potential_energy_over_the_mean_at_O_eV": -0.15, "atoms_within_3.5_Å_xyz": "O 0.00 0.00 0.00; In -0.26 -1.64 -1.23; In 0.29 0.10 2.06; In 1.30 1.24 -1.10; In -1.96 1.47 -0.04; O -2.09 -0.23 -1.43; O -0.11 2.79 -0.22; O -1.44 1.44 1.94; O 2.60 0.91 0.59; O 2.39 -0.93 -1.57; O 1.72 -1.42 2.28; O -1.08 -1.36 2.72; O 0.44 1.08 -3.08; O 0.87 -3.33 -0.48; O -1.82 -2.91 -0.56"}, "cell's_gap_eV": {"r²SCAN": 0.95, "HSE06": 1.94, "DD-PBE0": 2.65, "HISS": 2.92, "HSE06, relaxed": 2.03}, "calculated_static_permittivity_in_the_correction": 15.2, "charges": [{"charge": "+2", "starting_structures": "28, of which 3 went to another place or bonding", "has_settled_at_another_O_site": {"its_metals_(and_how_many_O_each_has)": "In at 2.11 Å (6 O), In at 2.13 Å (6 O), In at 2.20 Å (6 O), In at 2.31 Å (5 O)", "Bader_charge_e": -1.27, "electron's_potential_energy_over_the_mean_at_O_eV": -0.05}, "from_the_chosen_site_Å": 2.54, "film's_change": {"furthest_move": "O by 2.10 Å", "move_over_0.5_Å": "11 O and 3 In", "bonds_broken": "10 In–O", "bonds_made": "13 In–O"}, "atoms_within_3.5_Å_xyz": "O 0.05 -1.23 -1.11; O -0.67 1.81 -0.37; In 0.26 0.76 -1.89; O 1.73 0.19 1.18; In -1.47 -1.65 0.33; In 1.81 -1.60 0.10; In 0.24 1.95 1.45; O 0.24 -2.80 0.99; O -1.58 -1.14 2.41; O -3.17 -0.37 0.10; O 2.44 1.24 -1.82; O -1.59 0.47 -2.97", "of_which_the_images'_correction_in_r²SCAN_eV": 0.31}, {"charge": "+1", "starting_structures": "3, of which 3 gave electrons to the conduction band", "no_form": "r²SCAN found none here, and the hybrids weren't tried."}, {"charge": "0", "starting_structures": "33, of which 9 gave electrons to the conduction band", "trapped_electrons": {"of_the_highest_filled_level": "In with 5 O has 16% (and gains 0.56 e), In with 5 O has 7% (and gains 0.28 e), In with 5 O has 7% (and gains 0.23 e)", "closest_of_those_metals": "In–In at 3.01 Å, against 3.28 in the perfect film"}, "film's_change": {"furthest_move": "O by 0.32 Å", "bonds_made": "1 In–O"}, "atoms_within_3.5_Å_xyz": "In -0.12 -1.54 -1.06; In 0.41 0.13 1.90; In 1.14 1.19 -1.14; O -1.99 -0.13 -1.27; O 2.28 0.86 0.62; O -1.39 1.38 1.86; In -2.20 1.62 -0.02; O -0.22 2.75 -0.25; O 2.39 -0.97 -1.50; O -0.94 -1.34 2.72; O 1.81 -1.43 2.19; O 0.42 1.11 -3.13; O -1.75 -2.84 -0.54", "trapped_electrons'_Kohn–Sham_level_eV": {"r²SCAN": -0.11, "HSE06": -0.5, "DD-PBE0": -1.13, "HISS": -0.86, "HSE06, relaxed": -0.78}}], "notes": ["At charge 0, in r²SCAN, the highest filled level lies over the conduction edge or within 0.3 eV of it, so in a larger cell the band may take its electrons.", "At charge 0, r²SCAN's search found a way under 0.2 eV high on which it gives electrons to the conduction band."], "note_on_the_runs": "A run of rough relaxations has up to four, with the time of all and the steps of the longest.", "run_times": ["rough r²SCAN relaxations of a search, in our DFT code, 36 runs (151 to 152 atoms): 81 to 1,392 s each on 4 vCPUs (AMD EPYC, Intel Xeon).", "relaxations with a learned potential, and not DFT, 2 runs (151 atoms): 6 to 7 s each on one shared H100.", "r²SCAN relaxation and single point, in our DFT code, 5 runs (151 to 152 atoms): 137 to 254 s each on 8 vCPUs (AMD EPYC, Intel Xeon).", "single points in HSE06, DD-PBE0, HISS, with the search for lower states, in our DFT code, 3 runs (151 to 152 atoms): 48 to 88 s each on one H100.", "HSE06 relaxation and single point, in our DFT code, 4 runs (151 to 152 atoms): 20 to 30 s each on one H100.", "single points in HSE06, DD-PBE0, HISS, with the search for lower states, in our DFT code (151 atoms): 1,090 s on 16 vCPUs (Intel Xeon).", "the molecule O₂ in each method, in our DFT code (2 atoms): 72 s on one H200.", "r²SCAN force constants by finite differences, in our DFT code (152 atoms): 244 s on 8 vCPUs (AMD EPYC).", "single points in r²SCAN, HSE06, DD-PBE0, HISS, with the search for lower states, in our DFT code (152 atoms): 105 s on one H100.", "single points in HSE06, with the search for lower states, in our DFT code (152 atoms): 44 s on one H100."]}